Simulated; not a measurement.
{"formula": "VOF2", "space_group": "P2", "property": "magnetic ground state among collinear orders", "method": {"name": "r²SCAN+U (U = 1 eV on V)", "program": "dft", "known_error": "On oxides and halides with a U in our tests, it told rightly whether a magnet has a net moment or is an antiferromagnet in 158 of 184, missed measured ordered moments by 0.3 μB on average, and gave an order to 10 of 11 that really have none. Its competing phases and elements may have used any of our builds. Put on one zero, their energies agreed within 0.13 meV per atom in nine of ten, but about one magnetic run in fifty ended in another state."}, "notes": ["The moments are spins alone, and a site's is that within a sphere whose radius is about 0.4 of its atom's shortest bond.", "A label such as V1 counts that element's sites, in the structure's order.", "In our tests on five chlorides and bromides, the gap in r²SCAN with a U was up to 1.5 eV too narrow. We have tested no fluoride, whose gap may be several eV too narrow.", "A U can give moments to a compound with one d electron that really has none, as it does the metal SrVO₃, and VO₂, whose ions really pair."], "caution": "Some of these results are doubtful; see the notes after them.", "values": {"magnetic_order": "antiferromagnetic", "kind_of_order_is_decided_in_this_method": true, "net_moment_μB_per_formula_unit": 0.0, "site_moments_μB": {"V1": [0.74, -0.74], "V2": [0.74, -0.74], "O1": [0.13, -0.13], "O2": [0.13, -0.13]}, "list_of_orders": [{"order": "the ground state's order (spins opposed in all of the V1–V1 pairs at 3.59 Å, all of the V1–V2 pairs at 3.63 Å, none of the V2–V2 pairs at 3.63 Å, none of the V1–V2 pairs at 3.70 Å and all at 3.77 Å)", "energy_meV_per_magnetic_atom": -3.9}, {"order": "spins opposed in all of the V1–V1 pairs at 3.59 Å, all of the V1–V2 pairs at 3.63 Å, all of the V2–V2 pairs at 3.63 Å, none of the V1–V2 pairs at 3.70 Å and all at 3.77 Å", "energy_meV_per_magnetic_atom": -3.8}, {"order": "spins opposed in all of the V1–V1 pairs at 3.59 Å, all of the V1–V2 pairs at 3.63 Å, none of the V2–V2 pairs at 3.63 Å, all of the V1–V2 pairs at 3.70 Å and all at 3.77 Å", "energy_meV_per_magnetic_atom": -3.2}, {"order": "spins opposed in none of the V1–V1 pairs at 3.59 Å, all of the V1–V2 pairs at 3.63 Å, none of the V2–V2 pairs at 3.63 Å, none of the V1–V2 pairs at 3.70 Å and all at 3.77 Å", "energy_meV_per_magnetic_atom": -3.0}, {"order": "parallel spins", "energy_meV_per_magnetic_atom": 0}]}, "structure": {"cell": {"a": 5.338, "b": 5.119, "c": 7.367, "beta": 92.47}, "sites": [["V", "2e", 0.0354, 0, 0.2434], ["V", "2e", 0.4544, 0.5097, 0.743], ["O", "2e", 0.2103, 0.3309, 0.7052], ["O", "2e", 0.218, 0.7592, 0.2028], ["F", "1a", 0, 0.144, 0], ["F", "1b", 0, 0.9374, 0.5], ["F", "1c", 0.5, 0.4352, 0], ["F", "1d", 0.5, 0.6442, 0.5], ["F", "2e", 0.2867, 0.8329, 0.8031], ["F", "2e", 0.2903, 0.256, 0.3081]], "relaxed_in": "r²SCAN+U (U = 1 eV on V)", "starting_structure": "a calculated one from the Materials Project"}, "ground_state": {"method": "r²SCAN+U", "program": "dft", "energy_above_hull_meV_per_atom": 30}, "notes_on_the_results": {"notes": ["By their coarse meshes of k-points, the list's energies can be several meV off.", "The crystal lies 30 meV per atom above another structure of this formula, one from our own calculations in space group Cc.", "Spins are opposed in all of the V1–V1 pairs at 3.59 Å and in all of the V1–V2 pairs at 3.63 Å. The pairs that F bridges at over 140° are V–F–V at 3.77 Å (154°) and 3.82 Å (161°), all opposed; and V–F–V at 3.80 Å (157°), all parallel.", "This is the lowest state found from 35 collinear starts. The list's distances and energies, per V, are from rougher runs with fewer k-points, on the structure relaxed from parallel spins. With the full k-points, and relaxed only where that promised a gain, this state lies 3.9 meV per V below parallel spins. Relaxing this order promised next to no gain, so its structure is the one to which the parallel start relaxed. The list leaves out further states, from −3.1 up.", "The electrons with a U may settle in several states, and this is the lowest that a search found in this cell."]}}